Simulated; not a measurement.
{"formula": "AgCuAl2S4", "space_group": "I-42m", "property": "orbital make-up of the electronic states", "method": {"name": "r²SCAN, with Löwdin's projections of the states", "program": "our DFT code", "known_error": "In our tests on 61 crystals, our DFT code and VASP agreed within 0.05 eV on a centre and 1 point on a share nine times in ten, but another choice of orbitals often changes a share by 10 to 60% of itself, and typically moves a centre by 0.1 eV, or by 0.3 for an early metal's d and 0.7 for a metal's p."}, "notes": ["Our DFT code projects the states on free atoms' orbitals, made orthogonal by Löwdin's method, and our own script averages over energy, so counts and shares are approximate.", "A shell's centre is the mean energy of the middle 80% of its filled states, over all its element's atoms, and its marks are the means around their 10% and 90% points. Its count includes its share of the bonds, so a formally empty shell has one too.", "Energies are from the valence-band top, and states are counted down to −12 eV, or −17 for Al 3p and S 3p. A shell may have gaps between its marks, so its centre is a mean and needn't be a level. Weight in a distant band can pull a mark far out, and the centre too.", "The shares of the highest filled and the lowest empty state are means over any states that are degenerate with them. Those within 0.3 eV can differ, since a flatter band nearby can outweigh that state.", "The remaining notes are on the crystal's structure and ground state.", "r²SCAN puts Cu's and Ag's filled d levels too high, so such a compound's gap is typically 0.6 to 1.1 eV too narrow, and can close."], "caution": "Some of these results are doubtful; see the notes after them.", "values": {"filled_shells": {"Ag 4d": {"electrons_per_atom": 9.8, "centre_eV": -3.51, "lower_mark_eV": -5.0, "upper_mark_eV": -1.8}, "Cu 3d": {"electrons_per_atom": 9.8, "centre_eV": -1.39, "lower_mark_eV": -3.5, "upper_mark_eV": -0.4}, "Al 3p": {"electrons_per_atom": 1.6, "centre_eV": null, "lower_mark_eV": null, "upper_mark_eV": -2.5}, "S 3p": {"electrons_per_atom": 4.9, "centre_eV": -3.98, "lower_mark_eV": -6.2, "upper_mark_eV": -1.1}}, "shares_within_0.3_eV_of_the_valence_band_top_percent": {"Cu 3d": 45, "S 3p": 44, "Ag 4d": 7, "Al 3p": 1, "the rest": 3}, "shares_within_0.3_eV_of_the_conduction_band_bottom_percent": {"S 3p": 7, "Cu 3d": 1, "Al 3p": 1, "the rest": 91}, "shares_of_the_highest_filled_state_percent": {"S 3p": 50, "Cu 3d": 39, "Ag 4d": 8, "Al 3p": 1, "the rest": 2}, "shares_of_the_lowest_empty_state_percent": {"S 3p": 3, "Cu 3d": 1, "the rest": 96}}, "structure": {"cell": {"a": 5.307, "c": 11.192}, "sites": [["Ag", "2a", 0, 0, 0], ["Cu", "2b", 0, 0, 0.5], ["Al", "4d", 0, 0.5, 0.25], ["S", "8i", 0.2329, 0.2329, 0.3651]], "relaxed_in": "r²SCAN", "starting_structure": "a calculated one from the Alexandria database"}, "ground_state": {"method": "r²SCAN", "program": "our DFT code", "energy_above_hull_meV_per_atom": 39, "magnetic_order": "none"}, "notes_on_the_results": {"notes": ["Part of Al 3p lies far down, among the s bands, which pull its lower mark down to −13.9 eV, and can pull its centre too, which comes out at −7.41 eV, so neither is given as a value.", "The rest of the states lies in shells that aren't named, such as most elements' outer s, or in no orbital, as between the atoms. At the conduction-band bottom it is so large that the named shells are a poor description. Most metals' empty p shells aren't projected on, so their neighbours' counts and shares take in part of that weight."]}, "run_times": {"this_property": ["Our DFT code, r²SCAN single point with density of states (8 atoms, 6×6×6 k-mesh, 12×12×12 k-mesh for the density of states): 10 s on 16 vCPUs (AMD EPYC)."]}}